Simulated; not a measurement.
{"formula": "TiGeSe4", "space_group": "Cmc2_1", "property": "Bader charges", "method": {"name": "r²SCAN+rVV10, with Bader's analysis of the density", "program": "our DFT code", "known_error": "In our tests on over 100 crystals, our DFT code's and VASP's mean charges of an element differed by 0.01 e in the median, and by about 0.3 e at most, in perchlorates, where our DFT code's match a calculation with all the electrons."}, "notes": ["Sites are numbered by element in the order of the structure's list, and are given only where an element's atoms differ by 0.05 e or more.", "A Bader charge is not an oxidation state: in a salt it's usually smaller, and in an alloy it also counts how the atoms share the space.", "Our own script averages the atoms' charges, and gives any maximum of the density on a bond between two like atoms of a non-metal or metalloid to those atoms."], "caution": "The crystal's structure or ground state is in some doubt; see the notes after the results.", "structure": {"cell": {"a": 3.61, "b": 14.987, "c": 10.16}, "sites": [["Ti", "4a", 0, 0.1541, 0], ["Ge", "4a", 0, 0.2756, 0.1943], ["Se", "4a", 0, 0.1175, 0.7303], ["Se", "4a", 0, 0.2277, 0.4255], ["Se", "4a", 0, 0.3993, 0.6758], ["Se", "4a", 0, 0.4727, 0.4744]], "relaxed_in": "r²SCAN+rVV10", "starting_structure": "a calculated one from the Alexandria database"}, "values": {"mean_charges_e": {"Ti": 1.62, "Ge": 0.62, "Se": -0.56}, "charges_of_unlike_sites_e": {"Se1": -0.64, "Se2": -0.81, "Se3": -0.41, "Se4": -0.37}, "mean_basin_volumes_Å3": {"Ti": 9.8, "Ge": 16.4, "Se": 27.8}}, "ground_state": {"method": "r²SCAN+rVV10", "program": "our DFT code", "energy_above_hull_meV_per_atom": 49, "magnetic_order": "none"}, "notes_on_the_results": {"notes": ["The remaining notes are on the crystal's structure and ground state.", "In r²SCAN+rVV10, a gap as narrow as this crystal's is often half the real one, or less."]}, "run_times": {"this_property": ["Our DFT code, r²SCAN+rVV10 single point with Bader charges (12 atoms, 144 k-points): 62 s on 4 vCPUs (AMD EPYC)."]}}